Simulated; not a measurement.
{"formula": "Y2Co5GaB2", "space_group": "P4/mbm", "property": "electric field gradients and quadrupole couplings", "method": {"name": "r²SCAN", "program": "dft", "known_error": "In our tests on 74 crystals, none a known magnet or with a U, 83 quadrupole couplings lay typically 10% from the measured ones, but small ones can be far off, and in four salts with nearly degenerate d orbitals Fe's Mössbauer splittings were mostly 1.6 to 3 times too large."}, "notes": ["The gradients are for atoms at rest. Vzz is the tensor's principal value of largest size. A coupling is the size of eQVzz/h, for the isotope's tabulated quadrupole moment Q (Stone, IAEA, INDC(NDS)-0833, 2021). A site's number counts its element's sites in the structure's order.", "At Y, Co1, Co2 and B, a coarser mesh of k-points may change the gradient by up to a quarter, or by 0.04 × 10²¹ V/m² where it is small.", "The remaining notes are on the crystal's structure and ground state.", "r²SCAN puts the magnetic metals Cr, Fe and Co too low in energy beside many of their compounds, so one that has been made can seem unstable, most of all where that element is among its competing phases.", "r²SCAN can give a metal moments that are too large, or that the real one lacks, and can choose the wrong order."], "caution": "The crystal's structure or ground state is in some doubt; see the notes after the results.", "values": {"sites": {"Y": {"Vzz_1e21_V_per_m2": 14.9, "asymmetry": 0.51}, "Co1": {"Vzz_1e21_V_per_m2": 4.14, "asymmetry": 0.19, "isotope": "59Co", "quadrupole_coupling_size_MHz": 42.0, "highest_NQR_line_MHz": 8.97}, "Co2": {"Vzz_1e21_V_per_m2": -1.51, "asymmetry": 0.56, "isotope": "59Co", "quadrupole_coupling_size_MHz": 15.4, "highest_NQR_line_MHz": 3.18}, "Ga": {"Vzz_1e21_V_per_m2": 5.44, "asymmetry": 0.06, "Vzz_axis": "along c", "isotope": "69Ga", "quadrupole_coupling_size_MHz": 22.5, "highest_NQR_line_MHz": 11.3}, "B": {"Vzz_1e21_V_per_m2": 0.19, "asymmetry": 0.12, "isotope": "11B", "quadrupole_coupling_size_MHz": 0.191, "highest_NQR_line_MHz": 0.096}}}, "structure": {"cell": {"a": 9.024, "c": 3.013}, "sites": [["Y", "4g", 0.1783, 0.6783, 0], ["Co", "2c", 0, 0.5, 0.5], ["Co", "8j", 0.0679, 0.2276, 0.5], ["Ga", "2a", 0, 0, 0], ["B", "4g", 0.3821, 0.8821, 0]], "relaxed_in": "r²SCAN", "starting_structure": "a calculated one from the Alexandria database"}, "ground_state": {"method": "r²SCAN", "program": "dft", "energy_above_hull_meV_per_atom": 141, "magnetic_order": "ferrimagnetic", "kind_of_order_is_decided_in_this_method": false}, "notes_on_the_results": {"notes": ["By Löwdin's projections, Ga's p orbital along the axis of Vzz holds 0.76 electrons, and the two across it 0.94 each on average. These counts move charge from anions to cations, so they compare only between sites with like neighbours, and to about 0.03 electron. In our tests an imbalance of under 0.2 electron followed the gradient poorly.", "The gradients are those of the magnetic state, whose order, uneven filling of the orbitals or slight distortion can give a site a gradient or an asymmetry that the structure's symmetry forbids. Where it makes a site's atoms differ, the largest is given. Vzz runs from +14.4 to +14.9 at Y, from +3.86 to +4.14 at Co1, from −1.51 to +0.98 at Co2 and from +0.17 to +0.19 at B. An NQR line leaves out the hyperfine field of that order, which would split it.", "The remaining notes are on the crystal's structure and ground state.", "The magnetic order is undecided, since the lowest states are too close to rank with confidence."]}, "run_times": {"this_property": ["r²SCAN single point with electric field gradients, 2 runs (20 atoms, spin-polarised): 6.5 min (352 k-points) and 10 min (750 k-points) on 16 vCPUs (Intel Xeon).", "r²SCAN single point (20 atoms, 352 k-points, spin-polarised): 7.1 min on 16 vCPUs (Intel Xeon).", "Together these used 6.3 vCPU-hours."]}}